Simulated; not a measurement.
{"formula": "Sc5In", "space_group": "Cmmm", "property": "a calculation that gave no result", "of": {"calculation": "magnetocrystalline anisotropy", "settings": {"functional": "r2SCAN", "self-consistent": false}}, "method": {"name": "magnetocrystalline anisotropy, for the crystal as relaxed in r²SCAN", "program": "dft"}, "caution": "The crystal's structure or ground state is in some doubt; see the notes after the results.", "structure": {"cell": {"a": 4.555, "b": 14.014, "c": 4.485}, "sites": [["Sc", "2a", 0, 0, 0], ["Sc", "4i", 0, 0.3324, 0], ["Sc", "4j", 0, 0.161, 0.5], ["In", "2c", 0.5, 0, 0.5]], "relaxed_in": "r²SCAN", "starting_structure": "a calculated one from the Alexandria database"}, "ground_state": {"method": "r²SCAN", "program": "dft", "energy_above_hull_meV_per_atom": 43, "magnetic_order": "antiferromagnetic"}, "notes_on_the_results": {"notes": ["The anisotropy is not settled, since the spins' response to spin–orbit coupling could not be solved.", "The remaining notes are on the crystal's structure and ground state.", "DFT often gives a metal weak moments that the real one lacks, so this one's may not be real.", "In its magnetic order, a distortion shifts atoms by up to 0.03 Å, which is averaged out in the structure that is given."]}, "run_times": {"this_calculation": ["r²SCAN single point with force-theorem magnetic anisotropy, stopped by an error (12 atoms, 144 k-points, spin-polarised): 91 s on 16 vCPUs (AMD EPYC)."]}}